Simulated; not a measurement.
{"formula": "ZrO2", "space_group": "Pca2_1", "property": "point defect", "of": {"defect": "B on O's site", "site": ["O", "4a", 0.2294, 0.9637, 0.7512]}, "method": {"name": "DD-RSH-CAM supercell at one k-point, with the atoms relaxed from where r²SCAN left them after a search in PBEsol, and corrected for its size, with r²SCAN's changes of energy in a larger supercell of 192 atoms", "program": "VASP 6.6.1, with our DFT code for the band gap and the permittivities, and pydefect 0.10.1 for the correction", "known_error": "This sort of defect wasn't checked systematically, but donors' levels deeper than 0.1 eV were 0.4 eV from measured ones on average, and anion vacancies' 0.2 eV; those tests had no larger supercell and no relaxation in the hybrid. This method failed a later check on impurities of many sorts, though it would have passed without the cases in Ge. It missed 6 of 24 measured levels, and we allowed at most a fifth. With each missed one put at a band edge, it was off by 19% of the gap on average, and a guess of mid-gap by 28%. That leaves out 82 more, which it hadn't settled or hadn't been run for. Of the 17 in hosts other than Ge it missed 3, and was off by 14%, against that guess's 25%."}, "notes": ["The remaining notes are on the crystal's structure and ground state.", "The gap in r²SCAN is typically 20 to 30% too narrow, by our tests."], "caution": "Some of these results are doubtful; see the notes after them.", "structure": {"cell": {"a": 5.287, "b": 5.073, "c": 5.098}, "sites": [["Zr", "4a", 0.0306, 0.2336, 0], ["O", "4a", 0.1342, 0.4323, 0.3582], ["O", "4a", 0.2294, 0.9637, 0.7512]], "relaxed_in": "r²SCAN", "starting_structure": "a calculated one from the Materials Project"}, "values": {"host_band_gap_eV": 6.44, "stable_charges": null, "transition_levels": [{"charges": "+3/+1", "above_valence_band_eV": 4.65, "below_conduction_band_eV": 1.79}, {"charges": "+1/-3", "above_valence_band_eV": null, "below_conduction_band_eV": null}]}, "ground_state": {"method": "r²SCAN", "program": "our DFT code", "energy_above_hull_meV_per_atom": 17, "magnetic_order": "none"}, "notes_on_the_results": {"notes": ["Charges from +3 to −3 were calculated, in a supercell of 96 atoms whose images lie 10.6 Å apart. There, at one mean-value k-point, away from Γ, VASP relaxed 105 defect structures with PBEsol, and then, with r²SCAN, the best at each charge that the defect held. A relaxation stops, often at its first step in the second functional, once it is predicted to gain under 4 meV more in the first or 8 meV in the second, and that gain is counted. One that runs out of steps may have up to 50 meV left. The size correction (after Kumagai and Oba) uses a static permittivity of 22 to 28 by axis. Each of two sites of O had its own search through the charges. The numbers here are for the site O2, on which the defect costs least in PBEsol at a charge of −3.", "VASP then relaxed the perfect cell and seven of the defect's structures in DD-RSH-CAM, on the same lattice. The perfect cell's atoms moved by up to 0.06 Å, which gained 0.17 eV, and the defect's structures were given the same moves beforehand. The valence-band top is the perfect cell's highest level, moved by r²SCAN's step from its k-point to the true top. The gap of 6.44 eV is DD-RSH-CAM's by our DFT code on r²SCAN's structure, plus the 0.04 eV by which relaxing widened it at the cell's k-point. DD-RSH-CAM's share of exact exchange falls from 100% at short range to 20% at long range, which is the inverse of the crystal's electronic permittivity, and is half way between at 0.3 Å. Where a band edge is made of d levels whose shell isn't full, DD-RSH-CAM's gap can be far too wide: by 1 to 3 eV in the monoxides from MnO to NiO (Liu et al., 2020, J. Phys.: Condens. Matter 32, 015502). In our tests it is 0.7 eV too wide in TiO₂, whose shell is empty, and in LiCoO₂, whose cobalt has no moment, it is 6.5 eV where HSE06 gives 4.2.", "With r²SCAN, VASP also relaxed the states that are stable or nearly so in a larger supercell, of 192 atoms whose images lie 14.4 Å apart, and corrected them likewise. That changed their energies by +0.10 eV at +3, +0.07 eV at +2, +0.03 eV at +1, −0.01 eV at −1, −0.02 eV at −2 and 0.00 eV at −3. DD-RSH-CAM wasn't run in that cell, and its energies at those charges are given the same changes.", "As the Fermi level rises through the gap, the defect's charge seems to go from +3 to +1, then −3. (+3/+1) lies 4.65 eV above the valence-band top and 1.79 eV below the conduction-band bottom. It takes more than one electron at once (negative U), and there the charge +2 lies 0.21 eV higher. (+1/−3) isn't settled: at a charge of 0, the search for a trapped electron found only one that has at most a quarter of its orbital on any one atom, and whose depth this method can't give. Such a carrier can still be a small polaron that one atom shares with its neighbours. By r²SCAN or r²SCAN+rVV10, with the self-interaction taken out, most that we examined had over two thirds of their orbital on seven atoms. Whatever that state's energy, the charges +1 and −1 cross 4.96 eV above the valence-band top and 1.49 eV below the conduction-band bottom, so the donor level is at least that deep. The charge of −3 may not be stable at all, since the state at a charge of 0 may lie lower.", "Counting from the valence-band top, the study from r²SCAN's energies, in HSE06's gap of 5.5 eV, has (+3/+1) at 3.79 eV; (+1/−3) unsettled at 4.19 eV. That puts (+3/+1) 1.70 eV below HSE06's conduction-band bottom.", "At a charge of −3, it has 4 Zr at 2.13 to 2.16 Å and 3 O at 2.67 to 2.73 Å, where O had 4 Zr at 2.12 to 2.32 Å and 3 O at 2.56 Å. At a charge of +1, it has 2 O at 1.49 to 1.54 Å and 1 Zr at 2.31 Å, where O had 4 Zr at 2.12 to 2.32 Å and 3 O at 2.56 Å (of which 3 Zr are now 2.35 to 3.34 Å away and 2 O are now 3.13 to 3.35 Å away), and lies 1.1 Å off the site. At a charge of +3, it has 3 O at 1.46 to 1.52 Å and 1 Zr at 2.50 Å, where O had 4 Zr at 2.12 to 2.32 Å and 3 O at 2.56 Å (of which 3 Zr are now 2.41 to 3.79 Å away and 2 O are now 3.51 to 3.63 Å away), and lies 1.5 Å off the site, and one O atom has moved 0.8 Å towards the defect's site.", "At a charge of −1 it can rearrange, but the best such structure that was found misses being stable by 0.13 eV where it comes nearest: it has 2 O at 1.53 to 2.62 Å and 4 Zr at 2.17 to 2.46 Å, where O had 4 Zr at 2.12 to 2.32 Å and 3 O at 2.56 Å (of which 1 O is now 2.84 Å away), and lies 0.6 Å off the site.", "The defect's own relaxation in DD-RSH-CAM gained 0.11 eV at +3, 0.11 eV at +2, 0.10 eV at +1, 0.06 eV at −1, 0.03 eV at −2 and 0.04 eV at −3.", "The following capture's numbers are only for information, and aren't settled, since one of its two states isn't counted as stable. At a charge of +1 the defect can capture a hole from the valence-band top, which frees 4.45 eV. The atoms then move, by 2.0 amu^½ Å in mass-weighted distance, and give 0.93 eV to phonons, so the emission peaks at 3.51 eV. Of that relaxation, 0.31 eV is the correction for the cell's size, mostly for the ions' polarisation beyond it. The motion and its forces are only those within the cell. By the forces that set off that motion, the phonons' mean energy is 75 meV, and so the Huang–Rhys factor is 12. That makes the band 0.62 eV wide at half its height in the cold, and 0.66 eV at 300 K. The two states' parabolas cross 3.3 eV up, which is the classical barrier to capture without light. Any error in DD-RSH-CAM's gap passes into these energies. This capture is at the level (+2/+1), 4.45 eV above the valence-band top and 2.00 eV below the conduction-band bottom. That isn't among the levels above, since the state at a charge of +2 misses being stable by 0.21 eV where it comes nearest. In that state, with one unpaired electron and 78% of the atoms' spin on one B and two Zr, it has 2 O at 1.44 Å and 1 Zr at 2.44 Å, where O had 4 Zr at 2.12 to 2.32 Å and 3 O at 2.56 Å (of which 3 Zr are now 2.40 to 3.55 Å away and 2 O are now 3.25 to 3.44 Å away), and lies 1.3 Å off the site.", "The levels on the other site are only for information, and are from r²SCAN's energies in the first supercell, counted from HSE06's valence-band top. On O1 it costs 0.08 eV more in mid-gap, and has (+3/+2) at 3.79 eV; (+2/+1) at 3.81 eV; (+1/0) at 3.90 eV; (0/−1) at 3.97 eV; (−1/−3) at 4.44 eV.", "These further numbers aren't settled. A state at a charge of 0 isn't counted, since a carrier is held only weakly or loosely, and a distortion that wasn't calculated might trap it. If it is counted, then by DD-RSH-CAM's own states, at +3, +2, +1, 0, −1, −2 and −3, (+1/−3) lies 1.55 eV below the conduction-band bottom, the metastable (+1/0) lies 1.00 eV below the conduction-band bottom and the uncounted state at a charge of 0 misses being stable by 0.55 eV.", "No charge more positive than +3 was calculated, though it may reach one, so a level may be missing. Only the nearest neighbours are listed, so longer bonds may be left out. An element's sites are numbered in the order in which the structure lists them.", "This defect has no settled list of stable charges in HSE06 or DD-RSH-CAM, so the functionals aren't compared on those, or on whether it has donor or acceptor levels. The one level that can be compared is (+3/+1): r²SCAN, HSE06 and DD-RSH-CAM put it 69%, 72% and 72% of the way up their gaps, and differ by 3% of the gap. Levels that aren't settled in HSE06 or DD-RSH-CAM are left out of this comparison, and the functionals may differ more on those. These results aren't independent: each hybrid starts from r²SCAN's structures and spins and tries no other charge, and r²SCAN takes HSE06's band edges.", "The remaining notes are on the crystal's structure and ground state.", "The crystal lies 17 meV per atom above another structure of this formula, a measured one (COD 2300296) in space group P2_1/c."]}, "run_times": {"this_property": ["Our DFT code, r²SCAN DFPT permittivity and Born charges with their ground state (12 atoms, 72 k-points, further k-points of its own for the field's response): 13 s on 16 vCPUs (Intel Xeon).", "Our DFT code, RPA@r²SCAN dielectric matrix at one q-point with its ground state (12 atoms, 4 k-points, 1,227 empty bands, 150 eV screening cutoff): 19 s on 16 vCPUs (AMD EPYC).", "Our DFT code, DD-RSH-CAM single point (12 atoms, 36 k-points): 30 s on 16 vCPUs (Intel Xeon).", "Our DFT code, DD-RSH-CAM's screened stand-in single point with band energies (12 atoms, 36 k-points, bands at 8 k-points): 47 s on 16 vCPUs (Intel Xeon).", "Our DFT code, r²SCAN single point (12 atoms, 72 k-points): 4 s on 4 vCPUs (AMD EPYC).", "Our DFT code, HSE06 single point with band energies (12 atoms, 36 k-points, bands at 8 k-points): 55 s on 16 vCPUs (Intel Xeon).", "Our DFT code, r²SCAN single point with band energies (12 atoms, 128 k-points, bands at 4 k-points): 6 s on 4 vCPUs (AMD EPYC).", "Our DFT code, r²SCAN DFPT Γ-point phonons, permittivity and Born charges with their ground state (12 atoms, 72 k-points, further k-points of its own for the field's response): 13 s on 16 vCPUs (AMD EPYC).", "pydefect, finite-size charge corrections, 132 runs: 2 to 5 s each on 4 vCPUs, summing to 6.5 min.", "Its runs, timed or not, include those on the perfect crystal, and the semilocal search for the defect's structures."]}}